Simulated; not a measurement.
{"material": "amorphous SiO₂/largely crystalline HfO₂ with an oxide layer of 75% Tm and 25% C", "family": "dipole layers between amorphous silica and largely crystalline hafnia", "design": {"dopant": "Tm", "codopant": "C", "share": 25}, "added_cations_1e14_per_cm2": {"C": 1.81, "Tm": 5.44}, "method": "Learned potentials made this structure. NEP89 quenched the two films, and PET-MAD relaxed them, and then, with every mass set to 25 u, melted the middle of the stack at 5000 K, held it at 3200 K for 4.5 ps, cooled it to 1400 K in 9 ps and then to 100 K, and relaxed it. r²SCAN in our DFT code at 500 eV (PAW, Γ point, dipole correction) then relaxed it for up to 12 steps, towards 0.12 eV/Å. Atoms tagged 0 stayed where the potentials put them, and those tagged 2 moved as one body. The undoped stacks' and crystalline oxides' values were calculated beforehand in our DFT code, with the same PAW files. A threshold shift is the vacuum step of a blank, which is the same stack with a layer of HfO₂, less this stack's. The learned potential is poor for open 4f shells, so it melted Lu in place of Tm, and only the DFT relaxation tells the two apart. There Tm is trivalent, with its 4f electrons held in the core, so their levels are left out of the gap. In trials with C alone, no chain of bonds joined the silica to the hafnia in 12 of 16 cells. The shift of such a cell is that of two separate faces with the oxide between them, and not of a bonded gate stack. About half of the carbon was free CO₂.", "check_against_measurements": "This method missed its check: for six elements, differences between mean shifts were 0.32 V off, where 0.25 was allowed and predicting no change gives 0.44. That supports a large change's direction, and not its size. The other quantities are unchecked. No measured shift was compared for C. No measured shift was compared for Tm.", "limits": "There is no silicon channel, gate metal or fixed charge, and the layer was put at the interface by hand. The potentials have no explicit long-range electrostatics. PET-MAD's energies favour large dipoles more than r²SCAN's do, so it probably exaggerates differences between layers. The slab's free faces can set its gap. The melt's height is fixed by an assumed volume for each oxide, which the added thickness mostly repeats.", "note": "This is one small glass. Its step scatters from glass to glass by 0.6 to 1.2 V, depending on the layer, so only the mean of many is a prediction. A state's shares are as our DFT code divides it among the atoms, and another division would give other shares.", "caution": "Some of these results are doubtful; see the notes after them.", "zero_of_the_shifts": "The blank only adds HfO₂ to HfO₂, which should shift nothing, yet its vacuum step lies 0.26 ± 0.05 V from that of the stack with no layer, for an unknown cause. So the zero of these shifts is unsure by about that much, and those from the blank were mostly more negative than the measured ones.", "threshold_shift_of_all_cells_V": {"mean": -0.318, "standard_error": 0.092, "cells": 124, "mean_from_the_stack_with_no_layer": -0.047}, "r2SCAN": {"vacuum_step_hafnia_less_silica_eV": -2.198, "slab_gap_eV": 3.331, "highest_filled_state_shares": {"Si": 0.02, "O": 0.95, "Hf": 0.0, "Tm": 0.03, "C": 0.0}, "lowest_empty_state_shares": {"Si": 0.0, "O": 0.4, "Hf": 0.6, "Tm": 0.0, "C": 0.0}, "threshold_shift_V": 0.346, "largest_force_left_eV_per_angstrom": 0.105, "dopants": {"C": {"effective_coordination_number": 2.97, "oxygen_bond_angstrom": 1.278, "share_of_its_oxygens_on_Si": 0.0, "share_of_its_oxygens_on_Hf": 0.5}, "Tm": {"effective_coordination_number": 5.1, "oxygen_bond_angstrom": 2.209, "share_of_its_oxygens_on_Si": 0.52, "share_of_its_oxygens_on_Hf": 0.35}}, "Si_O_Si_bridges": 41, "oxygens_on_one_Si": 14, "O_O_bonds": 0}, "structure_from_the_learned_potentials": {"cell_angstrom": [10.5, 10.5, 29.0], "elements": "Si Si Si O O O O O Si O O O O O O O O O Si O Si O O O Si O O O O O Si O Si O O Si Si O Si Si Si O O O Si O O O Si O O Si O Si Si O O O O O O O O Si O O O Si Si O Si Si Hf O O Hf Hf O Hf O O O O O O Hf O Hf O Hf Hf O O Hf Hf O O O O Hf O O Hf O O O O Hf Hf Hf O Hf O O O O O Hf O O O O O Hf O Hf Hf O Hf O O O Hf O Hf O O O O O Hf O O O O O O Tm C O Tm O O O Tm O Tm O O O C Tm Tm O O", "tags": "101000110010010110110100101010110101100011110110011011010001100101011000122122212221121222221212122211121121112211112121112121221111222221211121111111111111111111111", "positions_angstrom": [[4.441, 8.551, 11.069], [5.356, 6.507, 5.639], [5.601, 1.532, 8.965], [4.18, 5.397, 5.478], [1.628, 4.806, 5.406], [1.114, 8.47, 7.573], [3.231, 9.546, 10.556], [4.786, 2.378, 10.09], [8.049, 5.33, 5.851], [6.78, 2.412, 8.304], [9.226, 1.349, 9.797], [6.089, 2.103, 5.787], [2.906, 4.525, 7.702], [5.594, 2.257, 13.666], [0.042, 10.028, 5.774], [0.0, 5.244, 11.675], [6.243, 4.288, 11.374], [6.75, 5.894, 5.046], [2.941, 5.562, 8.934], [5.3, 9.351, 12.123], [1.043, 8.726, 5.981], [5.223, 8.055, 9.688], [2.514, 9.02, 5.421], [9.442, 9.755, 8.107], [1.738, 10.053, 10.742], [4.476, 9.098, 7.325], [3.676, 7.254, 11.795], [7.927, 3.803, 6.359], [7.75, 9.102, 14.023], [8.487, 1.21, 6.556], [0.23, 4.741, 10.184], [1.288, 10.253, 12.312], [0.017, 8.71, 8.731], [1.51, 5.153, 13.729], [3.513, 2.834, 5.765], [1.986, 0.302, 13.714], [0.231, 1.735, 9.308], [0.571, 7.324, 5.32], [4.574, 1.642, 6.138], [4.758, 7.742, 8.159], [4.06, 2.708, 13.629], [0.589, 3.213, 9.842], [6.558, 0.321, 9.551], [7.195, 1.722, 11.544], [0.358, 5.767, 5.759], [1.467, 0.926, 9.973], [0.671, 9.004, 10.158], [5.62, 6.753, 7.222], [9.351, 6.058, 8.285], [1.518, 5.627, 9.705], [9.288, 4.946, 9.431], [4.083, 9.208, 5.744], [4.027, 4.969, 10.007], [3.069, 8.316, 15.383], [9.804, 0.37, 6.978], [9.606, 7.43, 9.049], [4.896, 7.964, 5.02], [0.142, 5.61, 7.38], [4.504, 1.344, 7.743], [8.359, 10.016, 11.54], [3.188, 1.331, 13.45], [0.369, 1.413, 7.683], [4.37, 0.25, 5.32], [4.84, 3.815, 10.845], [9.456, 5.36, 5.024], [3.139, 6.792, 14.786], [3.315, 7.041, 8.325], [10.388, 5.254, 13.299], [7.893, 0.687, 10.532], [8.207, 6.273, 7.171], [3.06, 4.377, 6.079], [7.349, 2.369, 6.767], [3.403, 5.768, 12.998], [9.887, 5.142, 23.924], [6.391, 7.949, 23.979], [8.12, 0.103, 19.804], [1.141, 9.1, 23.548], [9.889, 10.392, 23.925], [8.138, 3.85, 23.553], [9.911, 9.229, 15.544], [1.139, 7.63, 22.158], [1.138, 5.106, 21.966], [2.888, 5.142, 23.92], [3.096, 3.645, 19.838], [4.482, 8.918, 15.815], [2.889, 1.267, 22.45], [4.403, 8.645, 18.707], [8.141, 9.099, 23.553], [6.386, 2.7, 23.98], [6.388, 1.263, 22.455], [1.139, 3.85, 23.548], [8.137, 2.379, 22.166], [1.469, 5.599, 18.14], [2.89, 6.516, 22.45], [5.795, 9.51, 17.113], [4.648, 10.356, 21.967], [6.25, 6.862, 15.033], [2.89, 7.952, 23.975], [4.644, 5.107, 21.968], [4.64, 3.85, 23.55], [0.734, 0.968, 14.444], [2.85, 6.271, 20.342], [1.133, 10.488, 19.751], [8.14, 7.629, 22.164], [8.019, 5.4, 18.154], [9.744, 6.539, 13.98], [8.138, 5.103, 21.97], [2.957, 7.325, 18.568], [7.976, 7.496, 19.0], [9.981, 5.193, 17.666], [4.642, 7.631, 22.162], [9.887, 1.264, 22.453], [3.448, 3.643, 14.81], [7.731, 0.55, 17.83], [2.402, 9.402, 14.408], [6.327, 3.67, 19.707], [8.138, 10.354, 21.97], [4.803, 10.354, 19.83], [6.388, 5.14, 23.927], [10.082, 3.964, 19.361], [0.27, 4.164, 16.165], [7.246, 8.126, 17.21], [1.138, 10.356, 21.966], [8.042, 4.592, 19.978], [9.892, 7.952, 23.976], [0.2, 8.96, 17.288], [4.643, 9.1, 23.551], [1.137, 2.379, 22.159], [1.484, 4.648, 19.966], [2.94, 0.697, 20.243], [9.32, 9.098, 19.0], [6.558, 6.241, 20.243], [6.39, 6.514, 22.454], [4.64, 2.381, 22.161], [9.888, 6.515, 22.452], [6.39, 10.39, 23.929], [2.89, 10.393, 23.919], [5.031, 0.563, 18.064], [2.887, 2.702, 23.974], [8.519, 1.336, 13.796], [4.765, 4.843, 19.768], [4.188, 5.752, 18.078], [9.89, 2.702, 23.977], [9.901, 0.993, 20.352], [2.101, 8.049, 16.709], [7.219, 4.957, 14.467], [6.401, 1.036, 20.395], [6.6, 0.141, 13.123], [6.246, 5.776, 14.426], [8.171, 2.194, 16.419], [9.536, 10.032, 13.448], [0.739, 0.299, 17.857], [1.484, 8.601, 19.229], [5.223, 5.456, 13.667], [9.842, 2.421, 15.051], [9.542, 3.876, 13.563], [7.395, 3.331, 12.892], [9.732, 7.099, 17.213], [3.792, 3.699, 12.232], [6.768, 9.069, 19.689], [7.548, 1.133, 16.68], [8.359, 7.565, 15.272], [2.251, 4.976, 15.859], [9.422, 6.389, 20.174], [6.728, 0.524, 15.892]]}, "structure_after_r2SCAN": {"cell_angstrom": [10.5, 10.5, 29.0], "elements": "Si Si Si O O O O O Si O O O O O O O O O Si O Si O O O Si O O O O O Si O Si O O Si Si O Si Si Si O O O Si O O O Si O O Si O Si Si O O O O O O O O Si O O O Si Si O Si Si Hf O O Hf Hf O Hf O O O O O O Hf O Hf O Hf Hf O O Hf Hf O O O O Hf O O Hf O O O O Hf Hf Hf O Hf O O O O O Hf O O O O O Hf O Hf Hf O Hf O O O Hf O Hf O O O O O Hf O O O O O O Tm C O Tm O O O Tm O Tm O O O C Tm Tm O O", "tags": "101000110010010110110100101010110101100011110110011011010001100101011000122122212221121222221212122211121121112211112121112121221111222221211121111111111111111111111", "positions_angstrom": [[4.504, 8.584, 11.013], [5.356, 6.507, 5.639], [5.614, 1.504, 8.947], [4.18, 5.397, 5.478], [1.628, 4.806, 5.406], [1.114, 8.47, 7.573], [3.321, 9.581, 10.438], [4.796, 2.341, 10.077], [8.049, 5.33, 5.851], [6.78, 2.412, 8.304], [9.236, 1.378, 9.769], [6.089, 2.103, 5.787], [2.906, 4.525, 7.702], [5.743, 2.301, 13.643], [0.042, 10.028, 5.774], [0.001, 5.269, 11.646], [6.31, 4.25, 11.283], [6.75, 5.894, 5.046], [2.956, 5.559, 8.933], [5.359, 9.373, 12.077], [1.043, 8.726, 5.981], [5.286, 8.036, 9.664], [2.514, 9.02, 5.421], [9.442, 9.755, 8.107], [1.82, 10.055, 10.659], [4.476, 9.098, 7.325], [3.706, 7.308, 11.73], [7.927, 3.803, 6.359], [7.874, 9.076, 13.915], [8.487, 1.21, 6.556], [0.25, 4.749, 10.162], [1.436, 10.227, 12.245], [0.017, 8.71, 8.731], [1.644, 5.083, 13.628], [3.513, 2.834, 5.765], [2.137, 0.282, 13.631], [0.247, 1.749, 9.295], [0.571, 7.324, 5.32], [4.574, 1.642, 6.138], [4.758, 7.742, 8.159], [4.191, 2.684, 13.596], [0.614, 3.22, 9.844], [6.585, 0.285, 9.487], [7.199, 1.67, 11.494], [0.358, 5.767, 5.759], [1.492, 0.938, 9.942], [0.725, 9.004, 10.135], [5.62, 6.753, 7.222], [9.351, 6.058, 8.285], [1.536, 5.637, 9.703], [9.299, 4.934, 9.421], [4.083, 9.208, 5.744], [4.031, 4.962, 10.031], [3.19, 8.28, 15.286], [9.804, 0.37, 6.978], [9.615, 7.426, 9.057], [4.896, 7.964, 5.02], [0.142, 5.61, 7.38], [4.504, 1.344, 7.743], [8.432, 9.992, 11.451], [3.378, 1.27, 13.39], [0.369, 1.413, 7.683], [4.37, 0.25, 5.32], [4.887, 3.781, 10.807], [9.456, 5.36, 5.024], [3.237, 6.77, 14.671], [3.315, 7.041, 8.325], [10.517, 5.226, 13.265], [7.913, 0.656, 10.469], [8.207, 6.273, 7.171], [3.06, 4.377, 6.079], [7.349, 2.369, 6.767], [3.484, 5.773, 12.857], [9.95, 5.107, 23.809], [6.453, 7.914, 23.865], [8.183, 0.091, 19.677], [1.203, 9.065, 23.434], [9.952, 10.357, 23.81], [8.2, 3.814, 23.438], [10.006, 9.228, 15.434], [1.202, 7.595, 22.043], [1.2, 5.07, 21.851], [2.95, 5.107, 23.805], [3.16, 3.647, 19.717], [4.595, 8.868, 15.759], [2.952, 1.231, 22.335], [4.471, 8.629, 18.633], [8.203, 9.064, 23.438], [6.448, 2.664, 23.866], [6.45, 1.228, 22.34], [1.201, 3.815, 23.433], [8.199, 2.343, 22.052], [1.539, 5.602, 18.044], [2.952, 6.481, 22.335], [5.9, 9.458, 17.062], [4.71, 10.32, 21.852], [6.291, 6.901, 14.891], [2.952, 7.917, 23.86], [4.707, 5.071, 21.853], [4.702, 3.815, 23.436], [0.889, 0.959, 14.35], [2.929, 6.255, 20.234], [1.183, 10.464, 19.634], [8.202, 7.594, 22.049], [8.12, 5.413, 18.04], [9.942, 6.518, 13.992], [8.2, 5.068, 21.855], [3.02, 7.322, 18.463], [8.089, 7.492, 18.876], [10.082, 5.184, 17.522], [4.704, 7.595, 22.047], [9.949, 1.229, 22.338], [3.572, 3.563, 14.804], [7.796, 0.55, 17.716], [2.53, 9.38, 14.333], [6.401, 3.673, 19.56], [8.201, 10.318, 21.856], [4.842, 10.368, 19.706], [6.451, 5.105, 23.812], [10.151, 3.969, 19.232], [0.402, 4.121, 16.077], [7.357, 8.081, 17.091], [1.2, 10.32, 21.851], [8.117, 4.592, 19.847], [9.954, 7.916, 23.861], [0.298, 8.951, 17.148], [4.705, 9.065, 23.436], [1.199, 2.344, 22.044], [1.551, 4.645, 19.85], [2.986, 0.694, 20.137], [9.41, 9.104, 18.885], [6.625, 6.222, 20.132], [6.453, 6.478, 22.339], [4.702, 2.345, 22.046], [9.951, 6.48, 22.337], [6.452, 10.355, 23.814], [2.953, 10.357, 23.804], [5.101, 0.544, 17.945], [2.949, 2.667, 23.859], [8.65, 1.317, 13.687], [4.84, 4.845, 19.64], [4.244, 5.74, 17.954], [9.952, 2.666, 23.863], [9.957, 0.982, 20.239], [2.202, 8.028, 16.602], [7.342, 5.061, 14.266], [6.465, 1.014, 20.284], [6.674, 0.141, 13.119], [6.317, 5.824, 14.266], [8.217, 2.183, 16.292], [9.656, 10.005, 13.297], [0.838, 0.291, 17.741], [1.562, 8.582, 19.136], [5.29, 5.453, 13.543], [9.972, 2.36, 14.989], [9.672, 3.854, 13.541], [7.524, 3.316, 12.785], [9.837, 7.099, 17.125], [3.882, 3.657, 12.214], [6.837, 9.059, 19.512], [7.606, 1.118, 16.557], [8.438, 7.528, 15.152], [2.403, 4.944, 15.778], [9.502, 6.383, 20.099], [6.802, 0.483, 15.777]]}, "notes_on_the_results": {"known_limit": "Where our DFT code holds a lanthanide's 4f shell in the core, it uses pslibrary's PAW files with an added f projector. That projector was set by agreement with VASP, so a repeat in VASP isn't wholly independent. "}, "run_times": ["melt and quench of 2 cells with the learned potential PET-MAD, 64 runs (165 atoms): 2,733 to 6,020 s each on 4 vCPUs (AMD EPYC).", "r²SCAN relaxation in our DFT code, 126 runs (165 atoms): 150 to 1,183 s each on 16 vCPUs (AMD EPYC, Intel Xeon).", "HSE06 single point in our DFT code, 4 runs (165 atoms): 540 to 1,807 s each on 16 vCPUs (AMD EPYC, Intel Xeon)."]}